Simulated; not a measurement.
{"formula": "Zr4SnC2Te", "space_group": "P-6m2", "property": "electric field gradients and quadrupole couplings", "method": {"name": "r²SCAN", "program": "dft", "known_error": "In our tests on 74 crystals, 83 quadrupole couplings of various elements lay typically 10% from the measured ones, and within 25% four times in five, though small ones can be far off."}, "notes": ["The gradients are for atoms at rest. Vzz is the tensor's principal value of largest size. A coupling is the size of eQVzz/h, for the isotope's tabulated quadrupole moment Q (Stone, IAEA, INDC(NDS)-0833, 2021). A site's number counts its element's sites in the structure's order.", "Spin–orbit coupling is left out, which can move the gradients at and beside Sn and Te. In our tests it moved some heavy elements' by next to nothing, and Bi's in Bi₂Se₃ by over half."], "caution": "Some of these results are doubtful; see the notes after them.", "values": {"sites": {"Zr1": {"Vzz_1e21_V_per_m2": 3.02, "asymmetry": 0.0, "Vzz_axis": "along c", "isotope": "91Zr", "quadrupole_coupling_size_MHz": 12.8, "highest_NQR_line_MHz": 3.85}, "Zr2": {"Vzz_1e21_V_per_m2": 3.31, "asymmetry": 0.0, "Vzz_axis": "along c", "isotope": "91Zr", "quadrupole_coupling_size_MHz": 14.1, "highest_NQR_line_MHz": 4.23}, "Sn": {"Vzz_1e21_V_per_m2": -31.9, "asymmetry": 0.0}, "C": {"Vzz_1e21_V_per_m2": 0.15, "asymmetry": 0.0}, "Te": {"Vzz_1e21_V_per_m2": 11.4, "asymmetry": 0.0}}}, "structure": {"cell": {"a": 3.472, "c": 13.943}, "sites": [["Zr", "2g", 0, 0, 0.3448], ["Zr", "2h", "1/3", "2/3", 0.1713], ["Sn", "1a", 0, 0, 0], ["C", "2i", "2/3", "1/3", 0.2573], ["Te", "1d", "1/3", "2/3", 0.5]], "relaxed_in": "r²SCAN", "starting_structure": "a calculated one from the Open Quantum Materials Database"}, "ground_state": {"method": "r²SCAN", "program": "dft", "energy_above_hull_meV_per_atom": 31, "magnetic_order": "none"}, "notes_on_the_results": {"notes": ["At Sn, C and Te, a coarser mesh of k-points may change the gradient by up to a quarter, or by 0.04 × 10²¹ V/m² where it is small."]}, "run_times": {"this_property": ["r²SCAN single point with electric field gradients (8 atoms, 3,456 k-points): 13 s on 16 vCPUs (AMD EPYC).", "r²SCAN single point with electric field gradients (8 atoms, 1,620 k-points): 21 s on 4 vCPUs (AMD EPYC).", "Together these used 4.9 vCPU-minutes."]}}